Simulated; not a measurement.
{"formula": "PON3F2", "space_group": "P-1", "property": "orbital make-up of the electronic states", "method": {"name": "r²SCAN+rVV10, with Löwdin's projections of the states", "program": "our DFT code", "known_error": "In our tests on 61 crystals, our DFT code and VASP agreed within 0.05 eV on a centre and 1 point on a share nine times in ten, but another choice of orbitals often changes a share by 10 to 60% of itself, and typically moves a centre by 0.1 eV, or by 0.3 for an early metal's d and 0.7 for a metal's p."}, "notes": ["Our DFT code projects the states on free atoms' orbitals, made orthogonal by Löwdin's method, and our own script averages over energy, so counts and shares are approximate.", "A shell's centre is the mean energy of the middle 80% of its filled states, over all its element's atoms, and its marks are the means around their 10% and 90% points. Its count includes its share of the bonds, so a formally empty shell has one too.", "Energies are from the valence-band top, and states are counted down to −12 eV. A shell may have gaps between its marks, so its centre is a mean and needn't be a level. Weight in a distant band can pull a mark far out, and the centre too.", "The shares of the highest filled and the lowest empty state are means over any states that are degenerate with them. Those within 0.3 eV can differ, since a flatter band nearby can outweigh that state.", "The rest of the states lies in shells that aren't named, such as most elements' outer s, or in no orbital, as between the atoms.", "The remaining notes are on the crystal's structure and ground state.", "In a crystal of molecules, the gap in r²SCAN+rVV10 was typically 35 to 45% narrower than by G₀W₀ in our tests."], "caution": "Some of these results are doubtful; see the notes after them.", "structure": {"cell": {"a": 5.431, "b": 5.567, "c": 12.426, "alpha": 97.84, "beta": 91.48, "gamma": 90.07}, "sites": [["P", "2i", 0.1707, 0.2269, 0.4229], ["P", "2i", 0.2429, 0.8845, 0.9008], ["O", "2i", 0.0936, 0.7685, 0.5605], ["O", "2i", 0.2495, 0.1168, 0.9704], ["N", "2i", 0.2395, 0.3084, 0.7099], ["N", "2i", 0.2469, 0.6332, 0.9567], ["N", "2i", 0.2546, 0.6469, 0.0567], ["N", "2i", 0.2616, 0.6363, 0.1461], ["N", "2i", 0.2852, 0.2841, 0.6215], ["N", "2i", 0.3622, 0.2587, 0.5286], ["F", "2i", 0.0202, 0.846, 0.8214], ["F", "2i", 0.2651, -0.0037, 0.3545], ["F", "2i", 0.2654, 0.4165, 0.355], ["F", "2i", 0.4497, 0.8441, 0.8184]], "relaxed_in": "r²SCAN+rVV10", "starting_structure": "a measured one from the Crystallography Open Database"}, "values": {"filled_shells": {"P 3p": {"electrons_per_atom": 1.2, "centre_eV": -6.46, "lower_mark_eV": -11.2, "upper_mark_eV": -1.5}, "O 2p": {"electrons_per_atom": 4.9, "centre_eV": -1.89, "lower_mark_eV": -4.1, "upper_mark_eV": -0.5}, "N 2p": {"electrons_per_atom": 3.2, "centre_eV": -4.22, "lower_mark_eV": -8.8, "upper_mark_eV": -0.3}, "F 2p": {"electrons_per_atom": 5.5, "centre_eV": -5.35, "lower_mark_eV": -7.9, "upper_mark_eV": -3.6}}, "shares_within_0.3_eV_of_the_valence_band_top_percent": {"N 2p": 81, "O 2p": 13, "F 2p": 3, "the rest": 3}, "shares_within_0.3_eV_of_the_conduction_band_bottom_percent": {"N 2p": 86, "P 3p": 2, "O 2p": 1, "F 2p": 1, "the rest": 10}, "shares_of_the_highest_filled_state_percent": {"N 2p": 87, "O 2p": 9, "F 2p": 3, "the rest": 2}, "shares_of_the_lowest_empty_state_percent": {"N 2p": 87, "P 3p": 2, "O 2p": 1, "F 2p": 1, "the rest": 9}}, "ground_state": {"method": "r²SCAN+rVV10", "program": "our DFT code", "energy_above_hull_meV_per_atom": 321, "magnetic_order": "none"}, "notes_on_the_results": {"notes": ["What a shell has below the lowest energy that is counted, as in the 2s bands of N, O and F, is left out, so its count can be short. That limit may run through a band here, so the marks and centres of P 3p may depend on it.", "The remaining notes are on the crystal's structure and ground state.", "Its volume ends 8% smaller than in the measured structure from which it began. The calculation leaves out thermal and zero-point expansion."]}, "run_times": {"this_property": ["Our DFT code, r²SCAN+rVV10 single point with density of states (28 atoms, 75 k-points, 500-point k-mesh for the density of states): 2.1 min on 16 vCPUs (Intel Xeon)."]}}